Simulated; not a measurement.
{"property": "formation energy and charge levels of a defect in a 2D semiconductor or insulator", "host": "monolayer PdSe₂ (pentagonal)", "formula": "PdSe2", "defect": "Se on a site of Pd", "symbol": "Se_Pd", "series": ["Atoms on a site of Pd, in monolayer PdSe₂, with what is put in changing", "Monolayers with Se on the site of a cation, with the host changing"], "method": "Plane-wave PAW DFT in our DFT code, on a free-standing monolayer that repeats only in its plane, with no symmetry and no vibrations. r²SCAN+rVV10 made 71 rough relaxations in a cell of 48 sites at one k-point, from different sites, remade bonds, random moves and net spins, and from the lowest neutral shapes among 120 relaxations in the learned potential PET-MAD and in another. r²SCAN+rVV10 relaxed the lowest few at each charge in the main cell of 72 sites at Γ, and HSE06, which has no dispersion here, relaxed the lowest few of those, and each charge's shape at the next. r²SCAN+rVV10 also tried HSE06's lowest. rev-vdW-DF2 relaxed only r²SCAN+rVV10's lowest, or failing that HSE06's. Each of these three functionals has its own lattice, which is held. Forces were brought under 0.025 eV/Å. The charges from −2 to +2 were tried. The screened hybrid is a single point on HSE06's structure. It is r²SCAN with a share of exact exchange that follows the sheet's calculated screening, from 7% at short range to 100% at long range. Spin–orbit coupling is only in the values that name it, which are single points with any moment along the normal. Each listed charge's lowest state in the main cell was tested by our DFT code's search for lower electronic states. A charged cell is corrected to a lone defect by our own form of the dielectric-slab correction (after Komsa and others, Phys. Rev. X 4, 031044), with r²SCAN+rVV10's static polarisabilities and the far atoms' potentials.", "lab_check_and_known_error": "This kind missed its lab check for levels, sites and ionisation energies, and passed it for the type of doping. The levels were measured by tunnelling in Mo and W dichalcogenides on substrates, while these sheets are free, and are themselves uncertain by 0.1 to 0.35 eV. With spin–orbit shifts added, HSE06's one-electron levels missed 21 measured depths by 0.30 eV on average (14% of the gap, against a mark of 10%), mostly by being shallower, and ordered 87% of clearly different pairs rightly. Its charge transition levels missed 12 by 0.29 eV (15%), the screened hybrid's by 0.27 (14%), and both ordered only 55% rightly. HSE06 had the measured type of doping in 24 of 26 cases, and the site, shape or spin in 10 of 14, some of them measured on thicker crystals, and two hosts' ionisation energies missed by 3% on average. Before doubtful measurements were set aside those were 25 of 29, 10 of 15 and, for three hosts, 6%. No formation energy was checked against a measurement. In r²SCAN+rVV10, and mostly in Mo and W dichalcogenides, a cell about twice as large moved formation energies and levels by 0.02 eV on average (under 1% of the mean energy or gap), though a shallow carrier's can move by 0.2. In that functional VASP repeated 49 formation energies to 0.02 eV on average (0.7% of their mean size), and 99 levels to under 0.01 eV (0.3% of the gap). In 59 cases from across this kind, a search with three times the starts found an HSE06 state that was over 0.1 eV lower (4% of a typical gap) at 10 of 195 charges, by up to 0.85 eV, though at none in a Mo or W dichalcogenide.", "definitions": "A defect counts as named while its guests stay near their sites and no other atom leaves its own by most of a bond. Other defects of the same atoms, such as swaps, weren't searched in full. Charge transition levels are thermodynamic, between the lowest shapes and spins found at each charge, and include the weakly screened energy of charging a sheet in vacuum. Of the band gaps, only the screened hybrid's and G₀W₀'s have that energy too, so a level just beyond another method's edge (a negative depth) can be inside a free sheet's gap. The screened hybrid's depths can be a few tenths of an eV too large, as its gap is mostly wider than G₀W₀'s and lacks spin–orbit coupling. A substrate or a dielectric would narrow the gap, and make donors and acceptors shallower. A carrier spreads over the cell if its mean weight on the outer half of the atoms is over 60% of that on all. A charge that is only such a carrier isn't counted, and a method that doesn't hold a charge has no value for its levels. A defect that is positive at mid-gap acts as a donor, and one that is negative as an acceptor, while a neutral one may still be a deep trap. There two charges are given where a level lies within 0.1 eV, and a neutral defect's spread carrier counts as given up. The screening length is 2π times the in-plane polarisability. One-electron levels are Kohn–Sham eigenvalues above that method's valence band, aligned by the far atoms with no charge correction. They're among the ten bands on either side of the last filled one, less those that spread over the cell. Without spin or spin–orbit coupling each holds two electrons. HSE06's solid reservoirs have r²SCAN+rVV10's cells, which are scaled to its own minimum unless they hold layers, chains or molecules. In a limit that is rich in one of the host's elements, the monolayer sets the other's, and no further compound is considered. A method in which the monolayer is unstable against its elements has no such limits. Heights count from the bent sheet, and nearest atoms are in Å from the defect's middle, with z along the normal. Moments are Hirshfeld's. A small v is a vacancy.", "notes": ["HSE06 suits metals poorly, so its formation energies that rest on metallic Pd are less sure, though the levels don't rest on that. In HSE06, r²SCAN+rVV10 and rev-vdW-DF2 that metal has a cohesion of about 3.0, 4.4 and 4.0 eV an atom.", "In r²SCAN+rVV10 the level to the charge +2 lies well inside the valence band, and isn't listed.", "In HSE06 the level to the charge -2 lies well inside the conduction band, and isn't listed."], "host_values": {"lattice_constants_Å": {"HSE06": [5.681, 5.846], "r²SCAN+rVV10": [5.642, 5.846], "rev-vdW-DF2": [5.678, 5.882]}, "bonds_in_HSE06_Å": {"Se–Se": [2.37], "Pd–Se": [2.43, 2.44]}, "band_gap_eV": {"HSE06": 2.21, "screened hybrid": 2.8, "r²SCAN+rVV10": 1.61, "rev-vdW-DF2": 1.39, "r²SCAN+rVV10 with spin–orbit coupling": 1.6, "G₀W₀ from r²SCAN, on HSE06's structure": 2.54}, "valence_band_from_the_vacuum_eV": {"HSE06": -5.97, "screened hybrid": -6.3, "r²SCAN+rVV10": -5.61, "rev-vdW-DF2": -5.6, "r²SCAN+rVV10 with spin–orbit coupling": -5.61}, "static_screening_length_in_r²SCAN+rVV10_Å": 28.5, "formation_energy_eV_per_formula_unit": {"HSE06": -1.3, "r²SCAN+rVV10": -0.51, "rev-vdW-DF2": -0.38}}, "formation_energy_when_neutral_eV": {"from solid Se (P3_121) and fcc Pd": {"HSE06": 1.88, "r²SCAN+rVV10": 1.34, "rev-vdW-DF2": 1.15}, "Se-rich": {"HSE06": 0.57, "r²SCAN+rVV10": 0.83, "rev-vdW-DF2": 0.77}, "Pd-rich": {"HSE06": 2.53, "r²SCAN+rVV10": 1.59, "rev-vdW-DF2": 1.34}}, "charge_with_the_Fermi_level_at_mid_gap": {"HSE06": "0", "screened hybrid": "0", "r²SCAN+rVV10": "0", "rev-vdW-DF2": "0"}, "charges_stable_within_the_gap": {"HSE06": [0], "screened hybrid": [1, 0, -1]}, "charge_transition_levels": [{"transition": "(+1/0)", "from_the_vacuum_eV": {"HSE06": -6.07, "screened hybrid": -6.04, "r²SCAN+rVV10": -5.9, "rev-vdW-DF2": -5.93, "r²SCAN+rVV10 with spin–orbit coupling": -5.89}, "above_the_valence_band_eV": {"HSE06": -0.09, "screened hybrid": 0.26, "r²SCAN+rVV10": -0.29, "rev-vdW-DF2": -0.33, "r²SCAN+rVV10 with spin–orbit coupling": -0.29}, "below_the_conduction_band_eV": {"HSE06": 2.3, "screened hybrid": 2.54, "r²SCAN+rVV10": 1.9, "rev-vdW-DF2": 1.72, "r²SCAN+rVV10 with spin–orbit coupling": 1.89}}, {"transition": "(0/-1)", "from_the_vacuum_eV": {"HSE06": -3.54, "screened hybrid": -3.66, "r²SCAN+rVV10": -3.64, "rev-vdW-DF2": -3.83, "r²SCAN+rVV10 with spin–orbit coupling": -3.64}, "above_the_valence_band_eV": {"HSE06": 2.44, "screened hybrid": 2.64, "r²SCAN+rVV10": 1.97, "rev-vdW-DF2": 1.77, "r²SCAN+rVV10 with spin–orbit coupling": 1.96}, "below_the_conduction_band_eV": {"HSE06": -0.22, "screened hybrid": 0.16, "r²SCAN+rVV10": -0.36, "rev-vdW-DF2": -0.38, "r²SCAN+rVV10 with spin–orbit coupling": -0.36}}], "agreement_of_the_methods": "HSE06, r²SCAN+rVV10 and rev-vdW-DF2 agree on the sign of the formation energy from the elements, and span 0.73 eV, or 39% of the largest. HSE06, screened hybrid, r²SCAN+rVV10 and rev-vdW-DF2 agree on its charge at mid-gap. From the vacuum, the 4 functionals' (+1/0) levels span 0.17 eV, or 8% of HSE06's gap. From the vacuum, the 4 functionals' (0/-1) levels span 0.29 eV, or 13% of HSE06's gap.", "states": [{"charge": 1, "method": "HSE06", "net_spin_μB": 1, "structure": "One Se lies 0.26 Å along the normal and 0.07 Å sideways from a site of Pd, with 4 Se at 2.56, 2.61 and 2.63 (×2) Å. The sheet bends by 0.2 Å across the cell.", "largest_moments_μB": ["Se 0.16", "Se 0.15", "Se 0.14", "Se 0.11", "Se 0.08"], "Bader_charges_e": ["Se +0.14"], "one_electron_levels_in_the_gap_eV": {"HSE06": ["2.07: up, empty, 58% on Se, 42% on Pd", "2.14: up, empty, 63% on Se, 37% on Pd", "0.52: down, empty, 85% on Se, 15% on Pd", "2.09: down, empty, 58% on Se, 42% on Pd", "2.16: down, empty, 63% on Se, 37% on Pd"], "r²SCAN+rVV10 with spin–orbit coupling": ["0.15: empty", "1.49 (×2): empty", "1.55 (×2): empty"]}, "charge_correction_eV": 0.66, "nearest_atoms": ["Se 0.00 0.00 0.30", "Se 0.55 -2.28 -0.83", "Se 2.26 0.76 -0.81", "Se -2.40 -0.66 0.91", "Se -0.71 2.43 1.01", "Se 3.43 -0.67 0.65", "Se -3.51 0.77 -0.61", "Se -0.65 -3.57 0.72", "Se 0.52 3.63 -0.60"]}, {"charge": 0, "method": "HSE06", "net_spin_μB": 0, "structure": "One Se lies on a site of Pd, with 4 Se at 2.62 (×3) and 2.64 Å. The sheet bends by 0.2 Å across the cell.", "Bader_charges_e": ["Se +0.14"], "one_electron_levels_in_the_gap_eV": {"HSE06": ["0.25: filled, 82% on Se, 18% on Pd"], "r²SCAN+rVV10 with spin–orbit coupling": ["0.17 (×2): filled"]}, "nearest_atoms": ["Se 0.00 0.00 0.01", "Se 2.32 0.71 -0.96", "Se -2.33 -0.71 0.97", "Se 0.64 -2.35 -0.97", "Se -0.64 2.36 0.99", "Se 3.48 -0.70 0.55", "Se -3.48 0.70 -0.53", "Se 0.55 3.59 -0.63", "Se -0.56 -3.59 0.64"]}, {"charge": -1, "method": "HSE06", "net_spin_μB": 1, "structure": "One Se lies 0.21 Å along the normal and 0.19 Å sideways from a site of Pd, with 3 Se at 2.41, 2.59 and 2.66 Å. From it, that site's other neighbours are 1 Se at 2.92 Å. Of the host's atoms, these have drawn apart: Se–Se from 2.37 to 2.89 Å. The sheet bends by 0.3 Å across the cell.", "largest_moments_μB": ["Se 0.48", "Se 0.35"], "Bader_charges_e": ["Se +0.13"], "one_electron_levels_in_the_gap_eV": {"HSE06": ["0.08: up, filled, 81% on Se, 19% on Pd", "0.39: up, filled, 82% on Se, 18% on Pd", "1.05: up, filled, 86% on Se, 14% on Pd", "0.04: down, filled, 82% on Se, 18% on Pd", "0.10: down, filled, 81% on Se, 19% on Pd", "0.43: down, filled, 83% on Se, 17% on Pd"], "r²SCAN+rVV10 with spin–orbit coupling": ["0.04: filled", "0.30: filled", "0.34: filled", "0.99: filled"]}, "charge_correction_eV": 0.68, "nearest_atoms": ["Se 0.00 0.00 -0.29", "Se 0.66 -2.09 -1.30", "Se -2.32 -0.63 0.87", "Se 2.28 0.90 -1.12", "Se -0.77 2.52 0.97", "Se 3.35 -0.52 0.44", "Se -3.56 0.82 -0.53", "Se 0.42 3.73 -0.67", "Se -0.76 -3.51 0.79"], "next_states_found": [{"higher_by_eV": {"HSE06": 0.07}, "net_spin_μB": 1, "structure": "One Se lies on a site of Pd, with 4 Se at 2.60 and 2.62 (×3) Å. The sheet bends by 0.3 Å across the cell."}]}], "lowest_neutral_shapes_of_the_search": [{"method": "r²SCAN+rVV10, roughly, in the small cell", "above_the_lowest_eV": 0.0, "net_spin_μB": 0, "structure": "One Se lies on a site of Pd, with 4 Se at 2.64 Å. The sheet bends by 0.2 Å across the cell."}, {"method": "r²SCAN+rVV10, roughly, in the small cell", "above_the_lowest_eV": 0.99, "net_spin_μB": 0, "structure": "One Se lies 1.67 Å along the normal and 0.70 Å sideways from a site of Pd, with 2 Se at 2.36 and 2.40 Å. From it, that site's other neighbours are 2 Se at 3.21 and 3.87 Å. The sheet bends by 0.5 Å across the cell."}, {"method": "r²SCAN+rVV10, roughly, in the small cell", "above_the_lowest_eV": 1.0, "net_spin_μB": 0, "structure": "One Se lies 1.49 Å inwards and 0.47 Å sideways from a site of Se, with 2 Se at 2.38 and 2.43 Å and 1 Pd at 2.47 Å. One Se lies 1.25 Å along the normal and 0.67 Å sideways from a site of Pd, with 2 Se at 2.34 and 2.38 Å. From it, that site's other neighbours are 2 Se at 3.73 and 3.76 Å. Those two sites are 2.45 Å apart. The sheet bends by 0.3 Å across the cell."}, {"method": "r²SCAN+rVV10, roughly, in the small cell", "above_the_lowest_eV": 1.26, "net_spin_μB": 0, "structure": "One Se lies 1.25 Å inwards and 0.39 Å sideways from a site of Se, with 2 Se at 2.38 and 2.46 Å and 1 Pd at 2.43 Å. One Se lies 0.69 Å beyond the sheet's outer plane of atoms, bridging two atoms, with 2 Se at 2.38 Å. A site of Pd is empty, and around it Se–Se is 3.26 and 3.60 Å, against 3.34 and 3.55 Å in the perfect sheet. Those two sites are 2.43 Å apart. The sheet bends by 0.5 Å across the cell."}], "run_times": ["r²SCAN+rVV10 single point in our DFT code (48 atoms): 26 s on 4 vCPUs (AMD EPYC).", "r²SCAN+rVV10 rough relaxations of the search, up to eight in turn, in our DFT code, 16 runs (48 atoms): 85 to 1,971 s each on 4 vCPUs (AMD EPYC, Intel Xeon).", "relaxations with a learned potential, and not DFT (48 atoms): 8 s on one shared H100.", "relaxations with the learned potential PET-MAD, and not DFT (48 atoms): 92 s on 16 vCPUs (AMD EPYC).", "r²SCAN+rVV10 single point in our DFT code, 6 runs (72 atoms): 30 to 76 s each on 16 vCPUs (AMD EPYC, Intel Xeon).", "r²SCAN+rVV10 relaxation in our DFT code, 9 runs (72 atoms): 64 to 260 s each on 16 vCPUs (AMD EPYC, Intel Xeon).", "HSE06 single point in our DFT code (72 atoms): 16 s on one H200.", "HSE06 relaxation in our DFT code (72 atoms): 16 s on one H100.", "HSE06 relaxation in our DFT code, 5 runs (72 atoms): 13 to 23 s each on one H200.", "HSE06 relaxation in our DFT code, 3 runs (72 atoms): 442 to 644 s each on 16 vCPUs (AMD EPYC, Intel Xeon).", "HSE06 search for a lower electronic state in our DFT code, 3 runs (72 atoms): 23 to 37 s each on one H200.", "r²SCAN+rVV10 search for a lower electronic state in our DFT code, 4 runs (72 atoms): 144 to 501 s each on 16 vCPUs (AMD EPYC, Intel Xeon).", "screened hybrid single point in our DFT code (72 atoms): 26 s on one H200.", "screened hybrid single point with a search for a lower electronic state in our DFT code, 3 runs (72 atoms): 35 to 63 s each on one H200.", "rev-vdW-DF2 single point in our DFT code (72 atoms): 23 s on 16 vCPUs (AMD EPYC).", "rev-vdW-DF2 relaxation with a search for a lower electronic state in our DFT code, 4 runs (72 atoms): 61 to 301 s each on 16 vCPUs (AMD EPYC, Intel Xeon).", "r²SCAN+rVV10 spin–orbit single point in our DFT code (72 atoms): 11 s on one H200.", "r²SCAN+rVV10 spin–orbit single point with a search for a lower electronic state in our DFT code, 3 runs (72 atoms): 18 to 22 s each on one H200.", "HSE06 search for a lower electronic state in our DFT code, 2 runs (72 atoms): 804 to 1,264 s each on 32 vCPUs (Intel Xeon).", "screened hybrid single point with a search for a lower electronic state in our DFT code (72 atoms): 45 s on one H100.", "r²SCAN+rVV10 spin–orbit single point with a search for a lower electronic state in our DFT code (72 atoms): 20 s on one H100."]}